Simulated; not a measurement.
{"formula": "LaCrFeC2", "space_group": "I-4m2", "property": "orbital make-up of the electronic states", "method": {"name": "r²SCAN, with Löwdin's projections of the states", "program": "our DFT code", "known_error": "In our tests on 61 crystals, our DFT code and VASP agreed within 0.05 eV on a centre and 1 point on a share nine times in ten, but another choice of orbitals often changes a share by 10 to 60% of itself, and typically moves a centre by 0.1 eV, or by 0.3 for an early metal's d and 0.7 for a metal's p."}, "notes": ["Our DFT code projects the states on free atoms' orbitals, made orthogonal by Löwdin's method, and our own script averages over energy, so counts and shares are approximate.", "A shell's centre is the mean energy of the middle 80% of its filled states, over all its element's atoms, and its marks are the means around their 10% and 90% points. Its count includes its share of the bonds, so a formally empty shell has one too.", "Energies are from the Fermi level, and states are counted down to −12 eV, or −17 for La 5d, Cr 3d and C 2p. A shell may have gaps between its marks, so its centre is a mean and needn't be a level. Weight in a distant band can pull a mark far out, and the centre too.", "Densities of states are of both spins, and are converged to about 5%, except beside narrow peaks and in dips. Those at the Fermi level are averaged over about 0.1 eV, so beside a steep edge they take in its tail.", "The rest of the states lies in shells that aren't named, such as most elements' outer s, or in no orbital, as between the atoms. Most metals' empty p shells aren't projected on, so their neighbours' counts and shares take in part of that weight.", "The d shell of La is wide enough to take in part of the neighbours' states, so its weight in the filled states and at the Fermi level can be too high.", "The f shell of La is empty in the free atom, so its count is mixed in from other states, and its weight in the filled states and at the Fermi level depends much on the projection.", "The remaining notes are on the crystal's structure and ground state.", "r²SCAN puts the magnetic metals Cr, Fe and Co too low in energy beside many of their compounds, so one that has been made can seem unstable, most of all where that element is among its competing phases.", "r²SCAN can give a metal moments that are too large, or that the real one lacks, and can choose the wrong order."], "structure": {"cell": {"a": 3.451, "c": 10.913}, "sites": [["La", "2a", 0, 0, 0], ["Cr", "2c", 0, 0.5, 0.25], ["Fe", "2d", 0, 0.5, 0.75], ["C", "4e", 0, 0, 0.3413]], "relaxed_in": "r²SCAN", "starting_structure": "a calculated one from the Alexandria database"}, "values": {"filled_shells": {"La 5d": {"electrons_per_atom": 2.0, "centre_eV": null, "lower_mark_eV": null, "upper_mark_eV": -0.4}, "La 4f": {"electrons_per_atom": 0.2, "centre_eV": -1.93, "lower_mark_eV": -5.8, "upper_mark_eV": -0.2}, "Cr 3d": {"electrons_per_atom": 5.0, "centre_eV": -2.66, "lower_mark_eV": -6.9, "upper_mark_eV": -0.5}, "Fe 3d": {"electrons_per_atom": 6.7, "centre_eV": -2.66, "lower_mark_eV": -5.3, "upper_mark_eV": -0.6}, "C 2p": {"electrons_per_atom": 3.3, "centre_eV": -3.9, "lower_mark_eV": -5.5, "upper_mark_eV": -2.0}}, "states_at_the_fermi_level_per_eV_per_atom": 0.44, "mean_states_per_eV_per_atom_in_ranges_from_the_fermi_level": {"−1.5 to 0 eV": 0.67, "−0.3 to 0 eV": 0.5, "0 to 0.3 eV": 0.37, "0 to 1.5 eV": 0.58}, "shares_at_the_fermi_level_percent": {"Fe 3d": 33, "Cr 3d": 26, "La 5d": 20, "C 2p": 12, "La 4f": 4, "the rest": 5}, "states_at_the_fermi_level_per_eV_per_atom_of_its_element": {"La 5d": 0.44, "La 4f": 0.093, "Cr 3d": 0.57, "Fe 3d": 0.71, "C 2p": 0.13}}, "ground_state": {"method": "r²SCAN", "program": "our DFT code", "energy_above_hull_meV_per_atom": 90, "magnetic_order": "ferromagnetic"}, "notes_on_the_results": {"notes": ["Part of La 5d lies far down, among the s bands, which pull its lower mark down to −9.2 eV, and can pull its centre too, which comes out at −2.91 eV, so neither is given as a value.", "Within 1.5 eV of the Fermi level the density of states, per eV and atom and averaged over about 0.1 eV, is highest (1.03) at −0.90 eV. It stays above half of that from −1.13 to −0.18 eV. Within 1.5 eV of the Fermi level it is lowest (0.32) at +0.30 eV."]}, "run_times": {"this_property": ["Our DFT code, r²SCAN single point with density of states (5 atoms, 11×11×11 k-mesh, 20×20×20 k-mesh for the density of states, spin-polarised): 31 s on 16 vCPUs (AMD EPYC)."]}}